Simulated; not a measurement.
{"formula": "FeAgZn", "space_group": "P4/nmm", "property": "magnetocrystalline anisotropy and orbital moments", "method": {"name": "r²SCAN with spin–orbit coupling, in the projected form, by second variation, summed by tetrahedra", "program": "dft", "known_error": "On 20 ferromagnetic metals in our tests, given their measured structures and orders, it had the measured easy direction for 16 and the anisotropy constant within a factor of two for 10, but another order can reverse its sign. r²SCAN has no unique form for spins that can tilt. On 60 random magnets with small cells, in the DFT code but with smearing, older PAW data and coarser k-meshes, the spin–orbit part in its multicollinear form, which we trust less, differed from the projected form's by a median of 21%, and had the other sign for 6. In the projected form, second variation came within 10% of self-consistent runs for 56 of the 58 of those that had both."}, "notes": ["The anisotropy is for 0 K, and includes the dipolar energy. We haven't tested the orbital moments against measurements.", "The remaining notes are on the crystal's structure and ground state.", "r²SCAN puts the magnetic metals Cr, Fe and Co too low in energy beside many of their compounds, so one that has been made can seem unstable, most of all where that element is among its competing phases.", "r²SCAN can give a metal moments that are too large, or that the real one lacks, and can choose the wrong order."], "structure": {"origin_choice": 2, "cell": {"a": 3, "c": 9.52}, "sites": [["Fe", "2c", 0.25, 0.25, 0.0626], ["Ag", "2c", 0.25, 0.25, 0.395], ["Zn", "2c", 0.25, 0.25, 0.783]], "relaxed_in": "r²SCAN", "starting_structure": "a calculated one from the Alexandria database"}, "values": {"anisotropy_constant_MJ_per_m3": 0.87, "anisotropy_energy_meV_per_magnetic_atom": 0.23, "easy_axis": "c", "direction_is_clear_of_the_k_point_error": true, "orbital_moments_μB": {"spins along c": {"Fe": 0.063}, "spins along a": {"Fe": 0.05}}}, "ground_state": {"method": "r²SCAN", "program": "dft", "energy_above_hull_meV_per_atom": 51, "magnetic_order": "antiferromagnetic"}, "notes_on_the_results": {"notes": ["In the calculated order, spins are parallel out to 8.49 Å, and opposed in all of the Fe–Fe pairs at 8.59 Å and in none at 8.83 Å. The real crystal's pattern can be another.", "Spin–orbit coupling is added to the collinear state by second variation. In r²SCAN the spin moments within atomic spheres are Fe ±2.76, Zn ±0.05 μB.", "The easy axis is c. Spins at right angles to it, along a, cost 0.234 meV per magnetic atom more, so K = 0.87 MJ/m³, to within about 0.02 from the k-points and how they are summed.", "In meV per magnetic atom, the energy along a less that along c is made of +0.41 from spin–orbit coupling in second variation with smearing, −0.01 from removing the smearing and −0.16 from the dipolar fields between the atoms (without a sample's shape). Half the change in each element's spin–orbit energy is Fe +0.38, Ag +0.02, Zn +0.00. That splits what two elements cause together equally between them, and would add up to the first part if second order were exact.", "Orbital moments are means over a site's atoms, projected on orthogonalised (Löwdin) atomic orbitals, in second variation, and positive where parallel to the atom's spin.", "The dipolar part is summed over the spin density of the run without spin–orbit coupling. It leaves out each atom's field on itself, taking an atom to be all the points that lie nearest to it. With touching spheres as the atoms, it would be −0.156 meV per magnetic atom, in place of −0.159.", "In its projected form, r²SCAN sees the spin density only along the direction that is being tested, so a tilt of the spins away from that direction has no exchange field.", "The finest k-mesh has 1,936 points. The directions' energies are summed on it by tetrahedra, which have no smearing but converge more slowly with the k-mesh. The density, the spin and orbital moments and the elements' shares have a Gaussian smearing of 0.1 eV. The PAW data and the cutoff, of 561 eV, are the defaults of the DFT code."]}, "run_times": {"this_property": ["r²SCAN single point (12 atoms, 242 k-points, spin-polarised): 28 s on 4 vCPUs (Intel Xeon).", "NumPy and SciPy, dipolar sum over the spin density: 6 s on 4 vCPUs (Intel Xeon).", "r²SCAN single point with force-theorem magnetic anisotropy, continued from the converged state, 2 runs (12 atoms, 242 k-points, spin-polarised): 2.5 min and 8.2 min (1,936-point k-mesh for the non-self-consistent bands) on 4 vCPUs (Intel Xeon).", "Together these used 45 vCPU-minutes."]}}